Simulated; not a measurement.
{"formula": "Sr2Ni3AuSb4", "space_group": "P-4m2", "property": "optical response and colour of a metal", "method": {"name": "r²SCAN", "program": "dft", "known_error": "In our tests on 21 metals, its reflectance near 633 nm missed the measured one by 4 percentage points in the median, but by 19 to 28 in copper, TiN and AuAl₂, and in an earlier test by 38 in VN."}, "notes": ["The spectrum is that of independent particles, without local fields or spin–orbit coupling. The free electrons' damping isn't calculated, but taken as 0.1 eV. The transitions between bands are smeared by 0.1 eV, and their lifetimes, which would smooth peaks and dips, are left out.", "A reflectance is a flat surface's at normal incidence, and the colour is that of its mirror reflection in daylight. They and ε are means over polarisations. The film is free-standing and has that mean ε, and the sunlight is AM1.5G. The sphere is far smaller than the wavelength, and a value for a range is a mean over photon energy. The dip is the lowest clear local minimum from 390 to 750 nm, and its place is only rough.", "The lowest plasmon is taken as the first energy at which ε₁ rises through zero with an ε₂ under 2, or under 5 if that zero is sharp. The strongest peak of energy loss can lie far higher. Over 8 eV ε₁ often grazes zero, so the plasmon can be many eV wide, and another zero could have counted. Its energy hasn't been tested against measurement."], "structure": {"cell": {"a": 4.571, "c": 10.407}, "sites": [["Sr", "2g", 0, 0.5, 0.2473], ["Ni", "1a", 0, 0, 0], ["Ni", "2g", 0, 0.5, 0.615], ["Au", "1b", 0.5, 0.5, 0], ["Sb", "1c", 0.5, 0.5, 0.5], ["Sb", "1d", 0, 0, 0.5], ["Sb", "2g", 0, 0.5, 0.8583]], "relaxed_in": "r²SCAN", "starting_structure": "a calculated one from the Alexandria database"}, "values": {"unscreened_plasma_energy_of_free_electrons_eV": 3.95, "least_unscreened_plasma_energy_over_polarisations_eV": 3.39, "polarisation_of_plasmon_and_onset": "across c", "lowest_plasmon_eV": 13.82, "interband_onset_eV": null, "reflectance_percent": {"450 nm": 37, "550 nm": 36, "633 nm": 41, "650 nm": 44}, "permittivity_at_633_nm": {"ε1": -0.75, "ε2": 8.5}, "dip_in_reflectance": {"wavelength_nm": 510, "reflectance_percent": 36}, "interband_ε2": {"0.5 eV": 60, "0.75 eV": 41, "1 eV": 26, "1.25 eV": 18, "1.5 eV": 13, "2 eV": 8.5, "3 eV": 9.7, "5 eV": 7.4}, "plasmonic_quality_−ε1/ε2_at_633_nm": 0.09, "colour_CIELAB": {"L*": 68, "a*": 4, "b*": 1, "C*": 4}, "sunlight_absorbed_by_an_opaque_piece_percent": 45, "daylight_through_a_10_nm_film_percent": 44, "width_of_hyperbolic_range_eV": 0.0, "absorption_of_a_small_sphere_in_water_um2_per_um3": {"400 to 700 nm": 21, "700 to 1350 nm": 8.7}, "mean_interband_ε2_from_800_to_2500_nm": 30}, "ground_state": {"method": "r²SCAN", "program": "dft", "energy_above_hull_meV_per_atom": 72, "magnetic_order": "none"}, "notes_on_the_results": {"notes": ["The free electrons' plasma energy is 3.95 eV (4.2 across c and 3.4 along c). The plasmon is given for light polarised across c, where the crystal conducts best. That polarisation's ε₁ first rises through zero at 2.02 eV, but with an ε₂ of 9.9 that is too damped to count as a plasmon. The lowest zero that is sharp, or has little loss, is the plasmon at 13.82 eV.", "Up to 8 eV, the mean ε₂ of the transitions between bands has a local peak of 12 at 3.8 eV. For light polarised across c, the ε₂ of the transitions between bands is already over 1 at 0.3 eV, the lowest energy that is looked at, so no onset is given. A clear window, in which it stays under 1 just above the plasmon, is looked for only where the plasmon lies under 5 eV.", "At 633 nm, depending on the polarisation, it reflects 43% across c and 38% along c, a contrast of 6 points by the unrounded values.", "Between 0.5 and 5 eV, a small sphere of it in water absorbs with its most prominent peak at 1.92 eV, where its cross-section for each volume is 23 μm² per μm³ and ε is −0.89 + 7.0i for the polarisation that absorbs most. By 5 eV that cross-section has risen further, to 60. The sphere's plasmon needs ε₁ near −3.5 and a small ε₂.", "From 4.66 eV to 6.02 eV, ε₁ is negative for one polarisation and positive for another. But to count as hyperbolic it has to be larger in size than ε₂ in both, and no such range is 0.05 eV wide. Within that stretch it comes nearest at 5.13 eV, where ε is −1.4 + 8.2i across c and 1.1 + 6.4i along c."]}, "run_times": {"this_property": ["r²SCAN single point with independent-particle optics (10 atoms, 294 k-points, 147-point k-mesh for the optics, 165 bands, k·p interpolation between the k-points): 2.8 min on 4 vCPUs (Intel Xeon)."]}}